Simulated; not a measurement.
{"formula": "PuSnBr5", "space_group": "P-1", "property": "Bader charges", "method": {"name": "r²SCAN+rVV10, with Bader's analysis of the density", "program": "our DFT code", "known_error": "In our tests on over 100 crystals, our DFT code's and VASP's mean charges of an element differed by 0.01 e in the median, and by about 0.3 e at most, in perchlorates, where our DFT code's match a calculation with all the electrons."}, "notes": ["Sites are numbered by element in the order of the structure's list, and are given only where an element's atoms differ by 0.05 e or more.", "A Bader charge is not an oxidation state: in a salt it's usually smaller, and in an alloy it also counts how the atoms share the space.", "Our own script averages the atoms' charges, and gives any maximum of the density on a bond between two like atoms of a non-metal or metalloid to those atoms.", "The values leave out spin–orbit coupling.", "The remaining notes are on the crystal's structure and ground state.", "A partly filled 5f shell has several states in r²SCAN, and a calculation can end in one that is up to 0.1 eV per atom above the lowest, with another gap and another ranking of the magnetic orders.", "r²SCAN puts the filled 5f levels of plutonium too high and the empty ones too low, so the real gap may be much wider than r²SCAN's, as it was by 1.5 to 2 eV in our tests of three dioxides.", "r²SCAN+rVV10 can choose the wrong magnetic order, or give one to a crystal that really has none."], "caution": "The crystal's structure or ground state is in some doubt; see the notes after the results.", "structure": {"cell": {"a": 4.431, "b": 7.749, "c": 13.317, "alpha": 89.45, "beta": 88.9, "gamma": 89.86}, "sites": [["Pu", "2i", 0.2494, 0.4291, 0.347], ["Sn", "2i", 0.3466, 0.9246, 0.8554], ["Br", "2i", 0.2466, 0.3567, 0.7182], ["Br", "2i", 0.2512, 0.6883, 0.5163], ["Br", "2i", 0.2522, 0.8414, 0.0707], ["Br", "2i", 0.2587, 0.3622, 0.1294], ["Br", "2i", 0.2658, 0.0593, 0.3307]], "relaxed_in": "r²SCAN+rVV10", "starting_structure": "a calculated one from the Alexandria database"}, "values": {"mean_charges_e": {"Pu": 1.92, "Sn": 1.18, "Br": -0.62}, "charges_of_unlike_sites_e": {"Br1": -0.64, "Br2": -0.65, "Br3": -0.57, "Br4": -0.6, "Br5": -0.63}, "mean_basin_volumes_Å3": {"Pu": 21.2, "Sn": 24.4, "Br": 35.9}}, "ground_state": {"method": "r²SCAN+rVV10", "program": "our DFT code", "energy_above_hull_meV_per_atom": null, "magnetic_order": "ferromagnetic", "kind_of_order_is_decided_in_this_method": false}, "notes_on_the_results": {"notes": ["The remaining notes are on the crystal's structure and ground state.", "The crystal's relaxation began in space group P2_1/m with 14 atoms in the primitive cell, and didn't keep that symmetry.", "The ground state's moments on plutonium are the spins alone, without the orbital moments that spin–orbit coupling brings. The real moments on plutonium, and their order, may be quite different, or they may vanish.", "The magnetic order is undecided, since the lowest states are too close to rank with confidence.", "The crystal's relaxation moved far from the starting structure.", "The f electrons can settle in several states here, and a plain start needn't reach the lowest. So after a first relaxation and search of the magnetic orders, our DFT code searched for it, on coarse settings and with no symmetry imposed. The r²SCAN+rVV10 structure and order were then found again, starting from that search's orbitals. A lower state may still exist, as in a larger cell. The crystal isn't compared with competing phases, since their orbitals weren't searched in that way. The ground state wasn't run with spin–orbit coupling."]}, "run_times": {"this_property": ["Our DFT code, r²SCAN+rVV10 single point with Bader charges (14 atoms, 96 k-points, spin-polarised): 8.2 min on 4 vCPUs (Intel Xeon)."]}}